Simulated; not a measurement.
{"material": "amorphous Si₆₁K₃₀Na₉ oxide", "nominal_atomic_percent": {"K": 12.42, "Na": 3.73, "O": 58.59, "Si": 25.26}, "how_its_cells_were_made": "The learned potential PET-MAD-S 1.6 cooled 6 melts of about 99 atoms (starting temperature 3700 to 4200 K) at 80 to 93 K/ps, with its pressure corrected to DFT's, to 45% of their starting temperature, and then to 300 K in a few ps. VASP, in r²SCAN+rVV10 without spin, then relaxed each glass's atoms and volume at 0 K. Springs kept the hot anions from pairing. So fast a quench leaves more disorder than a real glass has, and the composition may really crystallise or unmix.", "cell": "Number 1 of 6. One cell's values scatter about the glass's.", "atoms_in_the_cell": {"K": 12, "Na": 4, "O": 58, "Si": 25}, "structure": {"method": "A learned potential's quench, last relaxed in r²SCAN+rVV10 by our DFT code.", "cubic_cell_side_angstrom": 11.628, "positions_angstrom": {"K": [[1.09, 9.97, 5.62], [7.07, 5.44, 1.8], [8.73, 4.32, 8.6], [1.7, 2.95, 9.46], [4.98, 10.27, 4.29], [3.52, 4.9, 3.19], [4.41, 6.93, 8.48], [7.4, 0.69, 0.9], [8.35, 8.26, 4.68], [0.29, 3.1, 2.67], [7.34, 8.57, 9.96], [5.87, 4.12, 10.12]], "Na": [[8.51, 2.81, 3.51], [2.49, 7.53, 2.13], [9.91, 11.33, 3.97], [4.41, 2.54, 0.77]], "O": [[9.58, 2.54, 0.77], [3.02, 3.25, 6.84], [9.79, 9.58, 2.58], [1.61, 5.63, 9.76], [2.46, 11.44, 3.4], [0.23, 1.23, 10.72], [11.27, 5.22, 4.76], [11.43, 7.6, 1.56], [0.21, 7.32, 6.3], [0.27, 10.11, 10.67], [5.95, 6.56, 10.94], [4.09, 11.19, 11.22], [3.33, 6.97, 11.17], [5.06, 8.85, 0.08], [10.05, 0.18, 0.16], [0.47, 2.82, 6.52], [11.1, 6.69, 10.85], [5.7, 1.61, 10.75], [10.97, 6.09, 8.38], [7.73, 1.62, 7.64], [3.36, 4.22, 11.22], [9.71, 8.34, 7.77], [5.2, 4.62, 7.59], [9.38, 6.24, 6.28], [2.08, 1.99, 4.69], [10.46, 1.77, 4.57], [5.45, 10.81, 1.89], [10.23, 1.32, 7.28], [5.77, 11.05, 9.13], [10.9, 7.69, 4.04], [0.9, 11.44, 1.24], [8.66, 4.99, 4.01], [11.43, 10.23, 8.02], [10.52, 5.03, 1.15], [2.03, 0.75, 7.02], [2.17, 10.38, 8.83], [9.66, 3.68, 6.18], [1.41, 5.7, 0.78], [8.93, 10.88, 8.26], [5.24, 1.96, 7.03], [2.81, 2.29, 2.24], [4.05, 10.69, 7.15], [4.53, 1.24, 4.07], [6.22, 2.9, 2.72], [10.65, 3.44, 10.52], [8.32, 4.69, 11.22], [6.0, 8.83, 7.58], [3.0, 9.73, 1.47], [0.85, 9.47, 2.96], [6.44, 11.25, 6.52], [0.92, 8.09, 9.12], [9.21, 1.48, 9.75], [6.91, 1.76, 5.03], [1.82, 6.72, 4.15], [9.93, 10.13, 5.81], [4.69, 6.78, 1.78], [3.63, 0.92, 9.1], [4.99, 3.61, 5.06]], "Si": [[10.26, 1.78, 11.0], [4.85, 7.21, 0.25], [6.59, 1.24, 6.56], [3.0, 1.38, 3.49], [9.95, 9.94, 7.36], [4.88, 0.44, 10.1], [9.04, 0.88, 8.26], [0.77, 9.7, 9.19], [5.67, 2.43, 4.12], [0.37, 6.62, 9.52], [10.48, 7.05, 7.16], [9.67, 4.07, 0.07], [2.54, 5.55, 11.17], [0.38, 6.69, 4.75], [11.6, 11.45, 11.54], [1.93, 2.21, 6.26], [9.68, 5.01, 5.19], [4.66, 3.48, 6.69], [11.5, 6.24, 0.72], [11.03, 8.65, 2.74], [10.6, 2.34, 6.04], [4.5, 10.18, 0.81], [1.81, 10.54, 2.21], [5.62, 10.34, 7.64], [2.98, 11.53, 8.03]]}}, "density": {"method": "The volume that VASP's r²SCAN+rVV10 gave after the learned potential's quench.", "known_error": "It was 4% from the measured density (root mean square) in 45 oxide glasses and dense films.", "g_per_cm3": 2.31}, "thermal_conductivity": {"method": "Calculated by the harmonic theory of Allen and Feldman, in r²SCAN+rVV10 without spin, by our plane-wave PAW DFT code. That relaxed the cell's atoms again at its volume, to 0.003 eV/Å, and found its force constants by perturbation theory, at 500 eV and Γ. They were interpolated to 4×4×4 wavevectors, with the long-ranged forces of the Born charges. A mode's diffusivity sums its couplings to the others by the heat flux, and we gave that sum's delta function a Gaussian's standard deviation of 1.3 meV, which is four spacings of the lower half of the modes. The modes have Bose–Einstein statistics, and the structure is frozen at every temperature. Anharmonicity, the long free paths of sound waves, any electrons' heat and a film's interfaces are left out.", "known_error": "It usually reads low, and it failed its check on films. For about 55 bulk oxide glasses at room temperature, it gave a median 0.8 of the measured value, and 0.65 to 1.1 for eight in ten. About a quarter of those were measured as diffusivities, which we multiplied by our own heat capacities. For 19 oxide and nitride films the median was 0.8 too, but that range was 0.5 to 1.6, and it predicted the changes between one laboratory's films no better than assuming none. In–Zn and In–Ga–Zn oxides read 0.45 to 0.75, and no oxide of Hf or Zr could be checked. Other temperatures are nearly unchecked, and the cold values can be much lower still, as Si₃N₄'s was at 100 K.", "at_300_k_w_per_m_k": 0.617, "along_x_y_and_z_at_300_k_w_per_m_k": [0.518, 0.652, 0.682], "by_temperature_w_per_m_k": {"100 K": 0.361, "150 K": 0.462, "200 K": 0.53, "250 K": 0.58, "300 K": 0.617, "400 K": 0.67, "500 K": 0.703, "600 K": 0.726}}, "dielectric_response": {"method": "Perturbation theory in r²SCAN+rVV10 by our DFT code, on a shifted 2×2×2 mesh, with the ions' part from the harmonic modes at Γ. One soft mode can dominate that part in a cell.", "known_error": "These weren't themselves checked against measurements. In 356 oxide cells both constants were a median 2% above those of a method in VASP, whose static constant erred by about 25% against measured oxides. That one was 1.6 to 1.8 times too high for five of nine films with much La or Zr, and only 0.4 to 0.6 of the four highest measured constants, those of Nb₂O₅, SrTa₂O₆, LaLuO₃ and a bismuth borate.", "electronic_dielectric_constant": 2.2, "static_dielectric_constant": 5.76, "mean_born_charges_e": {"K": 1.17, "Na": 1.05, "O": -1.59, "Si": 2.96}}, "run_times": ["r²SCAN+rVV10 relaxation, perturbation theory with a field and Allen–Feldman sums in our DFT code (99 atoms): 516 s on 16 vCPUs (AMD EPYC)."]}